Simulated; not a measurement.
{"formula": "YMgPt2", "space_group": "P4/mmm", "property": "relaxed structure and formation energy", "method": {"name": "r²SCAN", "program": "our DFT code", "known_error": "On alloys and other crystals with few anions or none in our tests, it missed measured formation enthalpies by 0.05 eV per atom and volumes by 1.5% on average. Its competing phases and elements may have used any of our builds. Put on one zero, their energies agreed within 0.13 meV per atom in nine of ten, but about one magnetic run in fifty ended in another state."}, "notes": ["A learned potential took the relaxation's first steps, and DFT finished it. No distortion of lower symmetry was looked for, except any that an order of spins or orbitals brings, so the crystal may be unstable against one.", "The values with spin–orbit coupling rest on a further run, with no atom moved. All the others leave it out. In our tests on six compounds, our DFT code and VASP differed by 0.01 eV per atom on average in the coupling's effect on the formation energy.", "The hull is built from a list of measured and predicted phases of these elements, in the same method. Most of those were relaxed by a learned potential and then loosely by DFT, which in a few left the potential's cell as it was.", "In our tests the cohesive energies of 22 transition metals missed by 0.4 eV per atom on average, and a compound carries its elements' errors in proportion.", "The states at the Fermi level are averaged over about 0.1 eV.", "The formation energy is relative to hcp Y (ferromagnetic in r²SCAN, unlike the real metal; the moments lower that metal by about 40 meV per Y atom), hcp Mg and fcc Pt."], "structure": {"cell": {"a": 4.663, "c": 3.431}, "sites": [["Y", "1a", 0, 0, 0], ["Mg", "1c", 0.5, 0.5, 0], ["Pt", "2e", 0, 0.5, 0.5]], "relaxed_in": "r²SCAN", "before_relaxation": {"source": "a calculated one from the Alexandria database", "space_group": "P4/mmm", "cell": {"a": 4.668, "c": 3.489}, "sites": [["Y", "1a", 0, 0, 0], ["Mg", "1c", 0.5, 0.5, 0], ["Pt", "2e", 0, 0.5, 0.5]]}}, "values": {"formation_energy_eV_per_atom": -1.031, "energy_above_hull_meV_per_atom": 100, "cohesive_energy_eV_per_atom": 5.33, "band_gap_eV": 0.0, "states_at_fermi_level_per_eV_per_atom": 0.37, "unenhanced_sommerfeld_coefficient_mJ_per_K2_per_mol_of_atoms": 0.88, "density_g_per_cm3": 11.21, "volume_Å3_per_atom": 18.65, "magnetic_order": "none", "formation_energy_with_spin_orbit_eV_per_atom": -0.986, "band_gap_with_spin_orbit_eV": 0.0, "states_at_fermi_level_with_spin_orbit_per_eV_per_atom": 0.42, "dimensions_of_bonding": 3, "is_polar": false, "nearest_neighbours_Å": {"Mg–Pt": 2.89, "Y–Pt": 2.89}, "neighbours": {"Y": "8 Pt at 2.89 Å, 4 Mg at 3.30 Å and 2 Y at 3.43 Å", "Mg": "8 Pt at 2.89 Å and 4 Y at 3.30 Å", "Pt": "4 Y at 2.89 Å, 4 Mg at 2.89 Å and 4 Pt at 3.30 Å"}, "shortest_distances_of_other_pairs_Å": {"Mg–Mg": 3.43}, "lowest_mixture_of_other_formulas": [{"formula": "MgPt", "space_group": "P4/mmm", "share_of_atoms": 0.5, "formation_energy_eV_per_atom": -0.912, "structure_is_by_analogy": true}, {"formula": "YPt", "space_group": "Pnma", "share_of_atoms": 0.5, "formation_energy_eV_per_atom": -1.351, "structure_is_from": "the Materials Project"}], "energy_above_that_mixture_meV_per_atom": 100}, "notes_on_the_results": {"notes": ["Another structure of this formula, one built by analogy with a form of TmMgPt₂, in space group Fm-3m, lies 28 meV per atom below the crystal. That structure has a formation energy of −1.059 eV per atom and 18.7 Å³ per atom, and is listed with 4 atoms in its primitive cell. On its own mesh of k-points, that structure's gap is zero in r²SCAN.", "No lower state came from starting with parallel spins."]}, "run_times": {"relaxation_and_ground_state": ["The learned potential PET-MAD, first guess at the structure, which DFT may not use (4 atoms): 7 s on 4 vCPUs (AMD EPYC).", "Our DFT code, r²SCAN single point, 4 runs (4 atoms): from 6 s (432 k-points, light settings) to 11 s (432 k-points, spin-polarised, light settings) on 4 vCPUs (Intel Xeon), summing to 34 s.", "Our DFT code, r²SCAN relaxation (4 atoms, 504 k-points, 5 steps): 12 s on 4 vCPUs (Intel Xeon).", "Our DFT code, r²SCAN relaxation (4 atoms, 2,816 k-points, 5 steps): 8 s on 16 vCPUs (Intel Xeon).", "Our DFT code, r²SCAN single point with band energies (4 atoms, 588 k-points, bands at 265 k-points): 9 s on 4 vCPUs (Intel Xeon).", "Our DFT code, r²SCAN single point with density of states (4 atoms, 2,000 k-points): 14 s on 4 vCPUs (Intel Xeon).", "Our DFT code, r²SCAN+SOC single point with density of states (4 atoms, 2,000 k-points): 76 s on 16 vCPUs (Intel Xeon).", "Together these used 27 vCPU-minutes."]}}